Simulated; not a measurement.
{"formula": "ZnTe", "space_group": "P6_3mc", "property": "point defect", "of": {"defect": "Al on Zn's site", "site": ["Zn", "2b", "1/3", "2/3", 0.7499]}, "method": {"name": "r²SCAN+rVV10 supercell at one k-point, searched from several starting structures in PBEsol, corrected for its size, and set against HSE06's band edges", "program": "VASP 6.6.1, with our DFT code for the band edges and the permittivity, and pydefect 0.10.1 for the correction"}, "notes": ["Charges from +1 to −1 were calculated, in a supercell of 112 atoms whose images lie 11.4 Å apart. There, at one mean-value k-point, away from Γ, VASP relaxed 14 defect structures with PBEsol, and then, with r²SCAN+rVV10, the best at each charge that the defect held. A relaxation stops, often at its first step in the second functional, once it is predicted to gain under 4 meV more in the first or 8 meV in the second, and that gain is counted. One that runs out of steps may have up to 50 meV left. The size correction (after Kumagai and Oba) uses a static permittivity of 10.2 to 10.3 by axis. Of three sites it is on the one that is lowest at a charge of +1, by 0.01 and 0.01 eV in PBEsol. Its other charges were started only there, and on another site its levels may differ. Of the four sites that Zn has, only three were calculated.", "The remaining notes are on the crystal's structure and ground state.", "A crystal with this formula and space group has been made, but this one began from another, predicted structure, and needn't have the same arrangement of atoms.", "The gap in r²SCAN+rVV10 is typically 20 to 30% too narrow, by our tests.", "With spin–orbit coupling a gap in r²SCAN+rVV10 is usually too narrow, so it needn't be nearer the real one than the gap without."], "caution": "Some of these results are doubtful; see the notes after them.", "values": {"host_band_gap_eV": 2.33, "stable_charges": [1, -1], "transition_levels": [{"charges": "+1/-1", "above_valence_band_eV": 2.07, "below_conduction_band_eV": 0.25}], "formation_energy_with_fermi_level_at_valence_band_top_eV": {"+1": -0.83, "0": 1.46, "-1": 3.31}, "formation_energy_with_fermi_level_in_mid_gap_eV": 0.33, "growth_for_these_energies": {"favours_the_defect": "most", "chemical_potentials_from_elements_at_0_K_eV": {"Al": 0.0, "Zn": -0.13}, "in_equilibrium_with": ["elemental Al", "solid ZnAl₂Te₄ from the Materials Project"]}, "capture_of_a_carrier": {"charge_before": -1, "captures": "hole", "zero_phonon_line_eV": 1.86, "relaxation_energy_eV": 0.6, "mean_phonon_energy_meV": null, "huang_rhys_factor": null, "classical_barrier_to_nonradiative_capture_eV": null, "emission_peak_if_radiative_eV": 1.25, "emission_width_at_300_K_eV": 0.42}}, "structure": {"cell": {"a": 4.297, "c": 28.127}, "sites": [["Zn", "2a", 0, 0, 0], ["Zn", "2b", "1/3", "2/3", 0.1248], ["Zn", "2b", "1/3", "2/3", 0.3752], ["Zn", "2b", "1/3", "2/3", 0.7499], ["Te", "2a", 0, 0, 0.0936], ["Te", "2b", "1/3", "2/3", 0.2184], ["Te", "2b", "1/3", "2/3", 0.4687], ["Te", "2b", "1/3", "2/3", 0.8438]], "relaxed_in": "r²SCAN+rVV10", "starting_structure": "a guess, made by putting other elements into another crystal's structure, and relaxing or resizing it with learned potentials"}, "ground_state": {"method": "r²SCAN+rVV10", "program": "our DFT code", "energy_above_hull_meV_per_atom": 0, "magnetic_order": "none"}, "notes_on_the_results": {"notes": ["Aligned by the mean electrostatic potential, HSE06's valence-band top lies 0.26 eV below r²SCAN+rVV10's, and its conduction-band bottom 0.22 eV above r²SCAN+rVV10's, whose gap is 1.85 eV with the supercell's settings. These values leave out spin–orbit coupling, which narrows the ground state's gap by 0.27 eV. Unless it is said below, a deep level stays put while those edges move, so its depth changes by that edge's shift.", "The level (+1/−1) takes more than one electron at once (negative U), and there the charge 0 lies 0.22 eV higher.", "At a charge of +1, it has 4 Te at 2.63 Å, where Zn had 4 Te at 2.64 Å. At a charge of −1, it has 5 Te at 2.77 to 3.35 Å and 2 Zn at 2.96 to 3.02 Å, where Zn had 4 Te at 2.64 Å (of which 1 Te is now 4.46 Å away), and lies 2.1 Å off the site.", "At a charge of −1 the defect can capture a hole from the valence-band top, which frees 1.86 eV. The atoms then rearrange, by 11.3 amu^½ Å in mass-weighted distance, and give 0.60 eV to phonons, so the emission peaks at 1.25 eV. Of that relaxation, 0.02 eV is the correction for the cell's size, mostly for the ions' polarisation beyond it. The motion and its forces are only those within the cell. An atom moves by 1.5 Å or more, so that distance is too long if a like site lies nearer. By the forces that set off that motion, the phonons' mean energy is 15 meV, and so the Huang–Rhys factor is 42. That makes the band 0.22 eV wide at half its height in the cold, and 0.42 eV at 300 K. The two states' parabolas cross 0.65 eV up, which is the classical barrier to capture without light. Any error in HSE06's gap passes into these energies. This capture is at the level (0/−1), 1.86 eV above the valence-band top and 0.47 eV below the conduction-band bottom. That isn't among the levels above, since the state at a charge of 0 misses being stable by 0.22 eV where it comes nearest. In that state, with one unpaired electron, it has 4 Te at 2.68 Å, where Zn had 4 Te at 2.64 Å. One pair of parabolas doesn't describe so long a move, so the phonons' energy, the Huang–Rhys factor and the barrier can't be trusted. In our tests in GaN, this method's emission peaks were 0.15 to 0.9 eV too low.", "These further numbers aren't settled. At a charge of 0 the search for a trapped electron found one that is bound by 0.02 eV, but only 23% of it lies on its leading atom. The distortion that traps the electron costs 0.39 eV, so that its light would peak at 1.91 eV.", "With the Fermi level less than 0.83 eV above the valence-band top its energy is below zero, so it would form until it had pushed the Fermi level back.", "At a charge of −1 it has moved so far that it is really an interstitial beside a vacancy. Only the nearest neighbours are listed, so longer bonds may be left out.", "Another form of this crystal is 1 meV per atom lower, so this one may be unstable to a distortion that this supercell can't hold."], "on_the_method": {"known_error": "Twenty donors' levels were 0.15 eV from measured ones on average, but the seven deeper than 0.1 eV were 0.4 off and the worst 1.4; formation energies were 0.5 eV off for Schottky and Frenkel pairs, nearly all in halides, and a like calculation of neutral oxygen vacancies was 0.8 eV off."}}, "run_times": {"this_property": ["Our DFT code, r²SCAN single point, 2 runs (16 atoms): 14 s (27 k-points) and 42 s (162 k-points) on 4 vCPUs (AMD EPYC).", "Our DFT code, r²SCAN single point with band energies (16 atoms, 27 k-points, bands at 32 k-points): 18 s on 16 vCPUs (AMD EPYC).", "Our DFT code, r²SCAN single point with band energies (16 atoms, 27 k-points, bands at 3 k-points): 12 s on 4 vCPUs (AMD EPYC).", "Our DFT code, HSE06 single point with band energies (16 atoms, 27 k-points, bands at 1 k-point): 2.3 min on 16 vCPUs (Intel Xeon).", "Our DFT code, r²SCAN single point with band energies (16 atoms, 49 k-points, bands at 4 k-points): 15 s on 4 vCPUs (Intel Xeon).", "Our DFT code, r²SCAN DFPT Γ-point phonons, permittivity and Born charges with their ground state (16 atoms, 49 k-points, 200-point k-mesh for the density and further k-points of its own for the field's response): 2.6 min on 16 vCPUs (Intel Xeon).", "pydefect, finite-size charge corrections, 20 runs: 2 to 9 s each on 4 vCPUs (AMD EPYC), summing to 77 s.", "Its runs, timed or not, include those on the perfect crystal, and any on an element, but not those behind its hull of competing phases."]}}